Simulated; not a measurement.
{"formula": "Hg4Te3Se", "space_group": "Pmn2_1", "property": "surface energy and work function", "of": {"face": "(0 1 0)", "termination": "Hg, with HgTeSe at 0.15 Å beneath it as cut"}, "method": {"name": "r²SCAN+rVV10 on a slab", "program": "dft", "known_error": "In our r²SCAN tests, work functions were 0.2 eV too low on average and up to 0.7 (37 faces of 16 crystals), and five elements' mean surface energies within 21% of measurement; compounds' are untested."}, "notes": ["The surface stress is rough: in our test on one face of a metal, it went from 0.8 to 1.9 N/m with the mesh and the thickness.", "The cut breaks 3.0 Hg–Se (2.67 Å) and 3.0 Hg–Te (2.83 Å) bonds per nm², for the two new faces together.", "The slab is bare and stoichiometric. A learned potential (PET-OMat) chose its cut and starting positions, from which r²SCAN+rVV10 relaxed it. A reconstruction may have been missed, and no other thickness was tried.", "The values leave out spin–orbit coupling."], "caution": "Some of these results are doubtful; see the notes after them.", "values": {"surface_energy_J_per_m2": 0.23, "work_function_eV": null, "tensile_surface_stress_averaged_over_directions_N_per_m": 0.2, "outer_atoms_move_out_from_slab_middle_A": {"Hg": -0.78}}, "structure": {"cell": {"a": 9.084, "b": 7.853, "c": 7.461}, "sites": [["Hg", "2a", 0, 0.1489, 0], ["Hg", "2a", 0, 0.8268, 0.4817], ["Hg", "4b", 0.2422, 0.6688, 0.006], ["Te", "2a", 0, 0.1616, 0.6225], ["Te", "4b", 0.2481, 0.3293, 0.1262], ["Se", "2a", 0, 0.8292, 0.1235]], "relaxed_in": "r²SCAN+rVV10", "starting_structure": "a calculated one from the Alexandria database", "slab": {"atoms": 32, "thickness_A": 15.7, "surface_cell": {"a": 7.46, "b": 9.08, "gamma": 90.0}}}, "ground_state": {"method": "r²SCAN+rVV10", "program": "dft", "energy_above_hull_meV_per_atom": 16, "magnetic_order": "none"}, "notes_on_the_results": {"notes": ["The crystal has next to no gap, but the slab has one of 0.41 eV, and its Fermi level is taken at the middle of that. So its levels are unreliable, and aren't given as values.", "The atoms of so soft a crystal can stay where the learned potential left them, with forces under the limit, so the outer atoms' moves are unsure.", "Another cut of this face gives 0.23 J/m².", "The remaining notes are on the crystal's structure and ground state.", "The ground state's bands, in r²SCAN+rVV10, touch or overlap only slightly, and that functional can close a real gap."]}, "run_times": {"this_property": ["The learned potential PET-OMat, first guess at the structure, which DFT may not use (16 atoms): 8 s on 4 vCPUs (AMD EPYC).", "The learned potential PET-OMat, screening and relaxations of candidate slabs, 3 runs (at most 112 atoms): from 82 s (1 face) to 8.9 min (13 faces) on 16 vCPUs (AMD EPYC), summing to 12 min.", "r²SCAN+rVV10 relaxation in a fixed cell, 5 runs (32 atoms, cell with vacuum, 6 steps): from 54 s (15 k-points) to 2.6 min (25 k-points) on 16 vCPUs (AMD EPYC), summing to 7.4 min.", "r²SCAN+rVV10 single point, 8 runs: from 48 s (16 atoms, 432 k-points) to 1.9 min (32 atoms, 40 k-points, cell with vacuum) on 16 vCPUs (AMD EPYC), summing to 10 min.", "r²SCAN+rVV10 single point with band energies, 5 runs (32 atoms, cell with vacuum): from 90 s (48 k-points, bands at 14 k-points) to 2.0 min (56 k-points, bands at 20 k-points) on 16 vCPUs (AMD EPYC), summing to 8.3 min.", "Together these used 10 vCPU-hours.", "These runs were for 5 cuts of its faces together."]}}